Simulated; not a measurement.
{"material": "Nb₅Sb₄ on Ge(111)", "family": "metallic compounds on silicon and germanium", "design": {"semiconductor": "Ge", "face": "(111)", "contact": "Nb5Sb4"}, "name": "Nb₅Sb₄ on Ge(111)", "semiconductor": "Ge", "semiconductor_face": "(111)", "contact": "Nb5Sb4", "contact_structure": "relaxed from COD 1538078", "contact_space_group": "I4/m", "spin": "none, so any magnetic order is left out", "terminating_element": null, "segregated_element": null, "method": "Periodic cells of alternating semiconductor and contact, each with two interfaces and its own orientation of the contact, which takes the strain. The learned potential PET-MAD chose each cell's endings and arrangement. Our DFT code then relaxed all but the semiconductor's middle in r²SCAN (PAW, 480 eV). A barrier joins r²SCAN's Fermi level to the bulk's HSE06 band edges through the electrostatic potential in that middle, with spin–orbit coupling in the valence edge. It and the interface energy are means of the cell's two interfaces. The interface energy is against the bulk semiconductor and the strained contact, whose strain energy is the learned potential's, at the chemical potentials given, which are in the middle of any range that is left free, and against the pure element for any added atoms. That with no reservoir has each cell at the potentials that favour it least, of those that the two crystals allow. A relaxation has settled once its forces are under 0.12 eV/Å and the next step promises under 0.03 eV, or once they are under 0.35 eV/Å and two steps have gained under 0.03 eV.", "check_against_measurements": {"summary": "This method failed its comparison with measurements on such contacts. Against published barriers of 12 compound contacts on Si and Ge, half of them sputtered nitrides and most with one reading, it was 0.30 eV off (root mean square). The difference between two contacts was 0.36 eV off, which is worse than the 0.26 eV of predicting none, and had the right sign in only 7 of 18 pairs that differ by 0.2 eV or more. Three of the nitrides, including the worst miss, had an amorphous layer at the interface, which the calculation lacks, but it fails without them too. SiGe and interface energies are unchecked. So these values are this method's, and aren't known to be a real contact's.", "properties": {}}, "known_limit": "In the comparison with measurements, six of the seven contacts on Ge whose electron barriers were calculated under 0.35 eV measure 0.49 to 0.60 eV. So a low calculated electron barrier on Ge, or a high one for holes, is probably not a real contact's.", "notes": ["every interface is clean and at 0 K; the search lets the outer 3 to 4 Å of each crystal mix, which for a reactive metal can take up most or all of the contact, as that may be only 11 Å thick", "the search is short and can miss the lowest arrangement, and the barriers have no image lowering or band bending", "the k-mesh is shifted to leave out the zone's centre, so states at a band's very edge aren't sampled; a negative barrier means that the Fermi level lies in the band, and its size is rough", "VASP supplied the band edges' small steps from the k-mesh to the true extrema, and the spin–orbit shift"], "electron_barrier_eV": 0.62, "hole_barrier_eV": 0.04, "hse06_band_gap_eV": 0.65, "interface_energy_J_per_m2": 0.94, "interface_energy_with_no_reservoir_J_per_m2": 1.16, "values_are": "means over the cells", "cells_without_a_result": 0, "barrier_standard_error_eV": 0.1, "barrier_standard_error_is": "from the 0.14 eV by which such a contact's cells usually scatter", "chemical_potentials_against_the_elements_eV": {"Ge": 0.0, "Nb": -0.33, "Sb": -0.41}, "cells": [{"contact_face": "(100)", "contact_strains_percent": [-3.1, -3.4], "area_angstrom2": 69.7, "formula": "Ge72Nb24Sb18", "electron_barrier_eV": 0.62, "hole_barrier_eV": 0.03, "interface_energy_J_per_m2": 0.99, "k_mesh": [4, 4, 1], "largest_force_eV_per_angstrom": 0.073, "relaxation_settled": true, "thickest_mixed_layer_angstrom": 0.0, "contact_atoms": 42, "contact_atoms_over_3.6_angstrom_from_the_semiconductors": 23, "structure_from_the_learned_potential": {"lattice_angstrom": [[0.0, 6.951, 0.0], [-10.033, -3.476, 0.0], [4.122, -0.712, 36.276]], "species": ["Nb", "Nb", "Sb", "Sb", "Sb", "Sb", "Nb", "Nb", "Nb", "Nb", "Sb", "Sb", "Ge", "Ge", "Ge", "Ge", "Ge", "Ge", "Ge", "Ge", "Ge", "Ge", "Ge", "Ge", "Ge", "Ge", "Ge", "Ge", "Ge", "Ge", "Ge", "Ge", "Ge", "Ge", "Ge", "Ge", "Ge", "Ge", "Ge", "Ge", "Ge", "Ge", "Ge", "Ge", "Ge", "Ge", "Ge", "Ge", "Ge", "Ge", "Ge", "Ge", "Ge", "Ge", "Ge", "Ge", "Ge", "Ge", "Ge", "Ge", "Ge", "Ge", "Ge", "Ge", "Ge", "Ge", "Ge", "Ge", "Ge", "Ge", "Ge", "Ge", "Ge", "Ge", "Ge", "Ge", "Ge", "Ge", "Ge", "Ge", "Ge", "Ge", "Ge", "Ge", "Nb", "Nb", "Nb", "Nb", "Sb", "Sb", "Nb", "Nb", "Sb", "Sb", "Nb", "Nb", "Nb", "Nb", "Sb", "Sb", "Sb", "Sb", "Nb", "Nb", "Nb", "Nb", "Sb", "Sb", "Nb", "Nb", "Sb", "Sb", "Nb", "Nb"], "cartesian_positions_angstrom": [[-9.952, -0.067, -14.374], [-9.965, 3.411, -14.297], [-4.164, -0.071, -14.282], [-4.172, 3.409, -14.244], [-8.066, 1.666, -13.324], [-8.064, -1.795, -13.315], [-2.36, 1.657, -13.02], [-2.359, 5.155, -13.009], [-5.474, 1.639, -12.447], [-5.468, -1.772, -12.437], [-0.592, 3.38, -11.599], [-0.703, -0.074, -11.516], [-3.505, 3.4, -11.209], [-3.745, -0.059, -11.172], [-6.733, -0.07, -10.909], [-6.098, 3.402, -10.699], [-2.113, 3.423, -8.85], [-0.045, -0.013, -8.733], [-7.937, -0.018, -8.71], [-3.939, -0.036, -8.666], [-6.025, 3.45, -8.337], [-0.035, 4.589, -7.913], [-2.004, 1.174, -7.809], [-8.076, -2.314, -7.8], [-3.964, 4.632, -7.75], [-5.963, 1.089, -7.748], [-8.027, -2.317, -5.325], [-4.013, 4.634, -5.325], [-6.02, 1.158, -5.325], [0.0, 4.634, -5.325], [-2.007, 1.158, -5.325], [-6.02, -1.158, -4.506], [-2.007, 5.793, -4.506], [-4.013, 2.317, -4.506], [-8.027, 2.317, -4.506], [0.0, 2.317, -4.506], [-6.02, -1.158, -2.048], [-2.007, 5.793, -2.048], [-4.013, 2.317, -2.048], [-8.027, 2.317, -2.048], [0.0, 2.317, -2.048], [-4.013, 0.0, -1.229], [0.0, 6.951, -1.229], [-2.007, 3.476, -1.229], [-6.02, 3.476, -1.229], [-8.027, 0.0, -1.229], [-4.013, 0.0, 1.229], [0.0, 6.951, 1.229], [-2.007, 3.476, 1.229], [-6.02, 3.476, 1.229], [-8.027, 0.0, 1.229], [-2.007, 1.158, 2.048], [-8.027, -2.317, 2.048], [0.0, 4.634, 2.048], [-4.013, 4.634, 2.048], [-6.02, 1.158, 2.048], [-2.007, 1.158, 4.506], [-8.027, -2.317, 4.506], [0.0, 4.634, 4.506], [-4.013, 4.634, 4.506], [-6.02, 1.158, 4.506], [0.0, 2.317, 5.325], [-6.02, -1.158, 5.325], [-8.027, 2.317, 5.325], [-2.007, 5.793, 5.325], [-4.013, 2.317, 5.325], [-5.94, -1.099, 7.724], [-4.016, 2.334, 7.745], [-8.07, 2.344, 7.835], [-0.039, 2.157, 7.816], [-1.979, 5.797, 7.872], [-8.039, -0.068, 8.4], [-5.999, 3.558, 8.543], [-2.024, 3.42, 8.618], [-3.976, 0.093, 8.728], [-0.006, 6.837, 8.948], [-7.786, -0.656, 10.725], [-5.982, 4.336, 10.904], [-2.486, 3.031, 11.05], [-3.911, 0.803, 11.188], [-6.212, 1.914, 11.537], [-0.126, 6.195, 11.664], [-0.107, 2.669, 11.797], [-4.039, 5.394, 12.256], [-8.323, -2.555, 12.601], [-8.396, 0.98, 12.682], [-1.611, 0.929, 13.045], [-1.597, 4.496, 13.113], [-6.476, -0.801, 13.937], [-6.473, 2.674, 14.107], [-9.683, -0.805, 14.532], [-9.64, 2.727, 14.543], [-2.686, 2.692, 15.008], [-2.633, -0.741, 15.087], [-7.707, 0.902, 15.851], [-7.709, -2.483, 15.848], [-0.937, 0.981, 16.493], [-0.954, 4.421, 16.48], [-5.169, 0.956, 16.854], [-5.164, 4.44, 16.853], [-9.092, -0.781, 17.61], [-9.072, 2.687, 17.554], [-3.268, 2.697, 17.829], [-3.272, -0.774, 17.848], [-6.519, -0.778, 18.61], [-6.519, 2.698, 18.61], [-1.565, 0.966, 19.242], [-1.566, 4.433, 19.234], [-4.568, 0.975, 19.88], [-4.568, 4.432, 19.88], [-7.55, 0.965, 20.53], [-7.551, -2.525, 20.527], [-2.623, 2.703, 21.149], [-2.634, -0.778, 21.124]]}, "structure_relaxed_in_r2scan": {"lattice_angstrom": [[0.0, 6.951, 0.0], [-10.033, -3.476, 0.0], [4.066, -0.739, 36.237]], "species": ["Nb", "Nb", "Sb", "Sb", "Sb", "Sb", "Nb", "Nb", "Nb", "Nb", "Sb", "Sb", "Ge", "Ge", "Ge", "Ge", "Ge", "Ge", "Ge", "Ge", "Ge", "Ge", "Ge", "Ge", "Ge", "Ge", "Ge", "Ge", "Ge", "Ge", "Ge", "Ge", "Ge", "Ge", "Ge", "Ge", "Ge", "Ge", "Ge", "Ge", "Ge", "Ge", "Ge", "Ge", "Ge", "Ge", "Ge", "Ge", "Ge", "Ge", "Ge", "Ge", "Ge", "Ge", "Ge", "Ge", "Ge", "Ge", "Ge", "Ge", "Ge", "Ge", "Ge", "Ge", "Ge", "Ge", "Ge", "Ge", "Ge", "Ge", "Ge", "Ge", "Ge", "Ge", "Ge", "Ge", "Ge", "Ge", "Ge", "Ge", "Ge", "Ge", "Ge", "Ge", "Nb", "Nb", "Nb", "Nb", "Sb", "Sb", "Nb", "Nb", "Sb", "Sb", "Nb", "Nb", "Nb", "Nb", "Sb", "Sb", "Sb", "Sb", "Nb", "Nb", "Nb", "Nb", "Sb", "Sb", "Nb", "Nb", "Sb", "Sb", "Nb", "Nb"], "cartesian_positions_angstrom": [[-9.92, -0.043, -14.308], [-9.936, 3.422, -14.212], [-4.081, -0.056, -14.244], [-4.099, 3.428, -14.186], [-7.991, 1.684, -13.285], [-7.993, -1.78, -13.286], [-2.27, 1.676, -12.977], [-2.252, 5.168, -12.975], [-5.365, 1.66, -12.368], [-5.358, -1.748, -12.355], [-0.46, 3.411, -11.54], [-0.596, -0.036, -11.42], [-3.366, 3.422, -11.15], [-3.618, -0.048, -11.167], [-6.645, -0.051, -10.859], [-6.063, 3.426, -10.673], [-2.188, 3.435, -8.79], [-0.086, -0.008, -8.682], [-8.009, -0.004, -8.747], [-3.965, -0.014, -8.668], [-6.068, 3.458, -8.312], [-0.089, 4.585, -7.914], [-2.043, 1.178, -7.789], [-8.111, -2.29, -7.805], [-4.021, 4.659, -7.736], [-6.017, 1.087, -7.759], [-8.027, -2.317, -5.325], [-4.013, 4.634, -5.325], [-6.02, 1.158, -5.325], [0.0, 4.634, -5.325], [-2.007, 1.158, -5.325], [-6.02, -1.158, -4.506], [-2.007, 5.793, -4.506], [-4.013, 2.317, -4.506], [-8.027, 2.317, -4.506], [0.0, 2.317, -4.506], [-6.02, -1.158, -2.048], [-2.007, 5.793, -2.048], [-4.013, 2.317, -2.048], [-8.027, 2.317, -2.048], [0.0, 2.317, -2.048], [-4.013, 0.0, -1.229], [0.0, 6.951, -1.229], [-2.007, 3.476, -1.229], [-6.02, 3.476, -1.229], [-8.027, 0.0, -1.229], [-4.013, 0.0, 1.229], [0.0, 6.951, 1.229], [-2.007, 3.476, 1.229], [-6.02, 3.476, 1.229], [-8.027, 0.0, 1.229], [-2.007, 1.158, 2.048], [-8.027, -2.317, 2.048], [0.0, 4.634, 2.048], [-4.013, 4.634, 2.048], [-6.02, 1.158, 2.048], [-2.007, 1.158, 4.506], [-8.027, -2.317, 4.506], [0.0, 4.634, 4.506], [-4.013, 4.634, 4.506], [-6.02, 1.158, 4.506], [0.0, 2.317, 5.325], [-6.02, -1.158, 5.325], [-8.027, 2.317, 5.325], [-2.007, 5.793, 5.325], [-4.013, 2.317, 5.325], [-5.946, -1.098, 7.712], [-4.013, 2.332, 7.746], [-8.062, 2.349, 7.846], [-0.035, 2.185, 7.826], [-1.998, 5.792, 7.872], [-8.021, -0.062, 8.409], [-5.992, 3.559, 8.526], [-2.023, 3.414, 8.629], [-3.994, 0.082, 8.714], [-0.021, 6.839, 8.905], [-7.739, -0.643, 10.742], [-5.971, 4.385, 10.874], [-2.453, 2.982, 11.058], [-3.939, 0.84, 11.156], [-6.252, 1.992, 11.532], [-0.136, 6.22, 11.522], [-0.058, 2.614, 11.74], [-4.075, 5.485, 12.334], [-8.306, -2.621, 12.631], [-8.415, 1.008, 12.666], [-1.526, 0.924, 13.112], [-1.523, 4.495, 13.094], [-6.498, -0.792, 13.925], [-6.385, 2.651, 14.124], [-9.675, -0.81, 14.507], [-9.631, 2.703, 14.534], [-2.678, 2.699, 14.993], [-2.66, -0.748, 15.057], [-7.716, 0.902, 15.825], [-7.711, -2.511, 15.81], [-0.945, 0.976, 16.486], [-0.957, 4.422, 16.464], [-5.184, 0.947, 16.89], [-5.177, 4.433, 16.871], [-9.084, -0.797, 17.589], [-9.068, 2.681, 17.553], [-3.238, 2.684, 17.812], [-3.253, -0.79, 17.833], [-6.525, -0.797, 18.647], [-6.522, 2.692, 18.652], [-1.54, 0.952, 19.24], [-1.544, 4.422, 19.231], [-4.56, 0.959, 19.89], [-4.558, 4.422, 19.886], [-7.575, 0.954, 20.524], [-7.574, -2.535, 20.531], [-2.588, 2.687, 21.125], [-2.614, -0.789, 21.109]]}}, {"contact_face": "(110)", "contact_strains_percent": [-3.1, -4.3], "area_angstrom2": 97.6, "formula": "Ge107Nb54Sb32", "electron_barrier_eV": 0.61, "hole_barrier_eV": 0.05, "interface_energy_J_per_m2": 0.9, "depth_of_the_deepest_atom_whose_bonding_differs_from_the_bulks_angstrom": 6.6, "k_mesh": [4, 2, 1], "largest_force_eV_per_angstrom": 0.146, "relaxation_settled": true, "thickest_mixed_layer_angstrom": 1.4, "contact_atoms": 86, "contact_atoms_over_3.6_angstrom_from_the_semiconductors": 60, "structure_from_the_learned_potential": {"lattice_angstrom": [[0.0, 6.951, 0.0], [-14.047, -3.476, 0.0], [2.157, -0.066, 41.678]], "species": ["Sb", "Sb", "Sb", "Sb", "Nb", "Nb", "Nb", "Nb", "Sb", "Sb", "Sb", "Sb", "Nb", "Nb", "Nb", "Nb", "Nb", "Nb", "Nb", "Nb", "Nb", "Nb", "Nb", "Nb", "Ge", "Ge", "Ge", "Ge", "Ge", "Ge", "Ge", "Ge", "Ge", "Ge", "Ge", "Ge", "Nb", "Ge", "Ge", "Ge", "Ge", "Ge", "Ge", "Ge", "Ge", "Ge", "Ge", "Ge", "Ge", "Ge", "Ge", "Ge", "Ge", "Ge", "Ge", "Ge", "Ge", "Ge", "Ge", "Ge", "Ge", "Ge", "Ge", "Ge", "Ge", "Ge", "Ge", "Ge", "Ge", "Ge", "Ge", "Ge", "Ge", "Ge", "Ge", "Ge", "Ge", "Ge", "Ge", "Ge", "Ge", "Ge", "Ge", "Ge", "Ge", "Ge", "Ge", "Ge", "Ge", "Ge", "Ge", "Ge", "Ge", "Ge", "Ge", "Ge", "Ge", "Ge", "Ge", "Ge", "Ge", "Ge", "Ge", "Ge", "Ge", "Ge", "Ge", "Ge", "Ge", "Ge", "Ge", "Ge", "Ge", "Ge", "Ge", "Ge", "Ge", "Ge", "Ge", "Ge", "Ge", "Nb", "Ge", "Ge", "Ge", "Ge", "Ge", "Ge", "Ge", "Ge", "Ge", "Ge", "Ge", "Nb", "Nb", "Nb", "Nb", "Nb", "Nb", "Nb", "Nb", "Nb", "Nb", "Nb", "Nb", "Sb", "Sb", "Sb", "Sb", "Nb", "Nb", "Nb", "Nb", "Sb", "Sb", "Sb", "Sb", "Sb", "Sb", "Sb", "Sb", "Nb", "Nb", "Nb", "Nb", "Sb", "Sb", "Sb", "Sb", "Nb", "Nb", "Nb", "Nb", "Nb", "Nb", "Nb", "Nb", "Nb", "Nb", "Nb", "Nb", "Sb", "Sb", "Sb", "Sb", "Nb", "Nb", "Nb", "Nb", "Sb", "Sb", "Sb", "Sb"], "cartesian_positions_angstrom": [[-0.374, 6.399, -16.024], [-0.366, 2.864, -16.018], [-7.412, 1.125, -15.864], [-7.41, 4.597, -15.864], [-12.226, 1.166, -15.87], [-12.204, -2.321, -15.858], [-5.234, -0.606, -15.779], [-5.242, 2.854, -15.771], [-3.213, 1.13, -15.13], [-3.228, 4.585, -15.145], [-10.205, -0.561, -15.186], [-10.188, 2.889, -15.174], [-0.81, 4.64, -13.892], [-0.821, 1.152, -13.757], [-7.893, -0.607, -13.631], [-7.889, 2.84, -13.579], [-12.639, 2.905, -13.491], [-12.642, -0.52, -13.484], [-5.652, 4.583, -13.392], [-5.669, 1.089, -13.342], [-3.37, -0.608, -12.912], [-10.456, -2.289, -12.949], [-10.425, 1.172, -12.899], [-3.414, 2.835, -12.86], [-0.971, 3.095, -11.898], [-0.967, 6.172, -11.854], [-8.152, 4.626, -11.624], [-8.123, 1.031, -11.515], [-13.086, -2.271, -11.452], [-5.951, 2.898, -11.314], [-6.017, -0.745, -11.264], [-12.966, 1.204, -11.31], [-3.893, 4.627, -11.02], [-4.129, 1.02, -11.006], [-10.974, 2.939, -11.033], [-11.026, -0.582, -10.994], [-1.617, 1.188, -10.418], [-8.145, 4.707, -9.071], [-8.016, 0.267, -9.006], [-6.012, 3.454, -8.81], [-1.93, 3.485, -8.834], [-10.253, 3.388, -8.699], [-4.017, 0.146, -8.597], [-3.975, 4.65, -7.948], [-11.94, -0.07, -8.655], [-0.066, -0.017, -8.6], [-14.009, 1.122, -7.831], [-6.079, 1.219, -7.782], [-9.987, 1.14, -7.776], [-12.123, -2.336, -7.739], [-2.029, 1.259, -7.682], [-8.027, 4.634, -5.325], [-4.013, 4.634, -5.325], [-6.02, 1.158, -5.325], [0.0, 4.634, -5.325], [-2.007, 1.158, -5.325], [-10.033, 1.158, -5.325], [-12.04, -2.317, -5.325], [-6.02, -1.158, -4.506], [-2.007, 5.793, -4.506], [-4.013, 2.317, -4.506], [-12.04, 2.317, -4.506], [0.0, 2.317, -4.506], [-8.027, 2.317, -4.506], [-10.033, -1.158, -4.506], [-6.02, -1.158, -2.048], [-2.007, 5.793, -2.048], [-4.013, 2.317, -2.048], [-12.04, 2.317, -2.048], [0.0, 2.317, -2.048], [-8.027, 2.317, -2.048], [-10.033, -1.158, -2.048], [-4.013, 0.0, -1.229], [0.0, 6.951, -1.229], [-2.007, 3.476, -1.229], [-10.033, 3.476, -1.229], [-12.04, 0.0, -1.229], [-6.02, 3.476, -1.229], [-8.027, 0.0, -1.229], [-4.013, 0.0, 1.229], [0.0, 6.951, 1.229], [-2.007, 3.476, 1.229], [-10.033, 3.476, 1.229], [-12.04, 0.0, 1.229], [-6.02, 3.476, 1.229], [-8.027, 0.0, 1.229], [-2.007, 1.158, 2.048], [-12.04, -2.317, 2.048], [0.0, 4.634, 2.048], [-8.027, 4.634, 2.048], [-10.033, 1.158, 2.048], [-4.013, 4.634, 2.048], [-6.02, 1.158, 2.048], [-2.007, 1.158, 4.506], [-12.04, -2.317, 4.506], [0.0, 4.634, 4.506], [-8.027, 4.634, 4.506], [-10.033, 1.158, 4.506], [-4.013, 4.634, 4.506], [-6.02, 1.158, 4.506], [0.0, 2.317, 5.325], [-10.033, -1.158, 5.325], [-12.04, 2.317, 5.325], [-6.02, -1.158, 5.325], [-8.027, 2.317, 5.325], [-2.007, 5.793, 5.325], [-4.013, 2.317, 5.325], [-2.056, 5.703, 7.737], [-10.003, -1.119, 7.744], [-0.041, 2.264, 7.772], [-12.041, 2.288, 7.801], [-6.059, -1.054, 7.819], [-3.955, 2.311, 7.823], [-0.064, 6.844, 8.498], [-12.057, -0.086, 8.525], [-5.883, 3.618, 8.702], [-3.966, -0.026, 8.707], [-10.2, 3.645, 8.801], [-1.95, 3.474, 8.76], [-8.1, -0.093, 8.934], [-8.067, 2.413, 9.02], [-3.449, 2.656, 10.862], [-12.513, -0.599, 10.866], [-13.938, 2.819, 10.881], [-5.637, 1.155, 11.004], [-5.474, 4.443, 11.012], [-3.565, -0.484, 11.184], [-10.55, -2.54, 11.223], [-10.453, 1.165, 11.244], [-8.473, -0.642, 11.412], [-1.51, 4.401, 11.573], [-1.426, 1.246, 11.593], [-8.253, 2.721, 11.548], [-12.981, -2.415, 12.693], [-13.043, 1.116, 12.732], [-6.073, -0.682, 12.79], [-6.036, 2.799, 12.999], [-3.773, 4.538, 13.232], [-10.747, -0.666, 13.24], [-3.797, 1.089, 13.296], [-10.729, 2.804, 13.3], [-8.518, 4.551, 13.482], [-1.528, 6.289, 13.577], [-8.519, 1.018, 13.56], [-1.534, 2.834, 13.649], [-13.179, -0.67, 14.962], [-13.202, 2.818, 14.998], [-6.204, 4.588, 15.115], [-6.2, 1.031, 15.139], [-11.172, -2.413, 15.643], [-4.169, 2.822, 15.691], [-11.175, 1.066, 15.648], [-4.154, -0.664, 15.703], [-1.972, 1.077, 15.814], [-8.997, 2.803, 15.754], [-1.972, 4.562, 15.816], [-9.009, -0.687, 15.763], [-5.353, 2.808, 18.2], [-12.394, 1.072, 18.134], [-5.341, -0.666, 18.215], [-12.393, -2.404, 18.135], [-3.178, 1.073, 18.341], [-10.202, -0.667, 18.291], [-3.181, 4.546, 18.339], [-10.199, 2.81, 18.285], [-8.172, 1.07, 18.923], [-1.168, 2.809, 18.995], [-8.172, 4.548, 18.926], [-1.168, 6.283, 18.995], [-5.795, 1.074, 20.358], [-12.795, -0.662, 20.304], [-5.794, 4.545, 20.358], [-12.795, 2.811, 20.304], [-3.604, -0.664, 20.806], [-10.606, -2.397, 20.73], [-3.606, 2.813, 20.804], [-10.606, 1.079, 20.728], [-1.424, 1.071, 21.236], [-8.412, -0.663, 21.166], [-1.422, 4.547, 21.237], [-8.411, 2.813, 21.165], [-13.04, -2.4, 22.53], [-6.036, -0.668, 22.6], [-13.039, 1.076, 22.537], [-6.037, 2.806, 22.601], [-4.025, 1.068, 23.274], [-11.017, -0.662, 23.168], [-4.026, 4.544, 23.273], [-11.016, 2.818, 23.17], [-1.837, 6.283, 23.41], [-8.844, 4.552, 23.329], [-1.841, 2.807, 23.409], [-8.849, 1.076, 23.322]]}, "structure_relaxed_in_r2scan": {"lattice_angstrom": [[0.0, 6.951, 0.0], [-14.047, -3.476, 0.0], [2.257, -0.089, 41.612]], "species": ["Sb", "Sb", "Sb", "Sb", "Nb", "Nb", "Nb", "Nb", "Sb", "Sb", "Sb", "Sb", "Nb", "Nb", "Nb", "Nb", "Nb", "Nb", "Nb", "Nb", "Nb", "Nb", "Nb", "Nb", "Ge", "Ge", "Ge", "Ge", "Ge", "Ge", "Ge", "Ge", "Ge", "Ge", "Ge", "Ge", "Nb", "Ge", "Ge", "Ge", "Ge", "Ge", "Ge", "Ge", "Ge", "Ge", "Ge", "Ge", "Ge", "Ge", "Ge", "Ge", "Ge", "Ge", "Ge", "Ge", "Ge", "Ge", "Ge", "Ge", "Ge", "Ge", "Ge", "Ge", "Ge", "Ge", "Ge", "Ge", "Ge", "Ge", "Ge", "Ge", "Ge", "Ge", "Ge", "Ge", "Ge", "Ge", "Ge", "Ge", "Ge", "Ge", "Ge", "Ge", "Ge", "Ge", "Ge", "Ge", "Ge", "Ge", "Ge", "Ge", "Ge", "Ge", "Ge", "Ge", "Ge", "Ge", "Ge", "Ge", "Ge", "Ge", "Ge", "Ge", "Ge", "Ge", "Ge", "Ge", "Ge", "Ge", "Ge", "Ge", "Ge", "Ge", "Ge", "Ge", "Ge", "Ge", "Ge", "Ge", "Ge", "Nb", "Ge", "Ge", "Ge", "Ge", "Ge", "Ge", "Ge", "Ge", "Ge", "Ge", "Ge", "Nb", "Nb", "Nb", "Nb", "Nb", "Nb", "Nb", "Nb", "Nb", "Nb", "Nb", "Nb", "Sb", "Sb", "Sb", "Sb", "Nb", "Nb", "Nb", "Nb", "Sb", "Sb", "Sb", "Sb", "Sb", "Sb", "Sb", "Sb", "Nb", "Nb", "Nb", "Nb", "Sb", "Sb", "Sb", "Sb", "Nb", "Nb", "Nb", "Nb", "Nb", "Nb", "Nb", "Nb", "Nb", "Nb", "Nb", "Nb", "Sb", "Sb", "Sb", "Sb", "Nb", "Nb", "Nb", "Nb", "Sb", "Sb", "Sb", "Sb"], "cartesian_positions_angstrom": [[-0.418, 6.406, -15.973], [-0.426, 2.875, -15.978], [-7.463, 1.15, -15.784], [-7.474, 4.606, -15.807], [-12.283, 1.17, -15.892], [-12.26, -2.307, -15.877], [-5.303, -0.597, -15.824], [-5.3, 2.876, -15.812], [-3.273, 1.144, -15.162], [-3.273, 4.605, -15.187], [-10.231, -0.559, -15.219], [-10.237, 2.902, -15.188], [-0.873, 4.635, -13.854], [-0.888, 1.178, -13.734], [-7.96, -0.603, -13.577], [-7.964, 2.858, -13.502], [-12.703, 2.922, -13.506], [-12.703, -0.522, -13.539], [-5.701, 4.582, -13.43], [-5.7, 1.099, -13.364], [-3.435, -0.602, -12.948], [-10.527, -2.268, -12.954], [-10.479, 1.163, -12.932], [-3.448, 2.856, -12.88], [-0.952, 3.127, -11.778], [-1.036, 6.187, -11.808], [-8.28, 4.686, -11.498], [-8.222, 1.008, -11.42], [-13.141, -2.282, -11.494], [-6.038, 2.911, -11.346], [-6.027, -0.74, -11.314], [-12.976, 1.255, -11.414], [-4.029, 4.632, -11.02], [-4.224, 1.046, -11.012], [-10.623, 2.933, -11.039], [-11.131, -0.561, -10.971], [-1.746, 1.194, -10.395], [-8.109, 4.737, -8.917], [-8.0, 0.272, -8.923], [-5.975, 3.5, -8.832], [-1.973, 3.484, -8.784], [-10.207, 3.4, -8.65], [-4.01, 0.157, -8.57], [-3.984, 4.672, -7.886], [-11.967, -0.049, -8.632], [-0.041, -0.015, -8.676], [-14.041, 1.125, -7.846], [-6.048, 1.265, -7.774], [-9.992, 1.138, -7.762], [-12.128, -2.33, -7.757], [-2.0, 1.272, -7.683], [-8.027, 4.634, -5.325], [-4.013, 4.634, -5.325], [-6.02, 1.158, -5.325], [0.0, 4.634, -5.325], [-2.007, 1.158, -5.325], [-10.033, 1.158, -5.325], [-12.04, -2.317, -5.325], [-6.02, -1.158, -4.506], [-2.007, 5.793, -4.506], [-4.013, 2.317, -4.506], [-12.04, 2.317, -4.506], [0.0, 2.317, -4.506], [-8.027, 2.317, -4.506], [-10.033, -1.158, -4.506], [-6.02, -1.158, -2.048], [-2.007, 5.793, -2.048], [-4.013, 2.317, -2.048], [-12.04, 2.317, -2.048], [0.0, 2.317, -2.048], [-8.027, 2.317, -2.048], [-10.033, -1.158, -2.048], [-4.013, 0.0, -1.229], [0.0, 6.951, -1.229], [-2.007, 3.476, -1.229], [-10.033, 3.476, -1.229], [-12.04, 0.0, -1.229], [-6.02, 3.476, -1.229], [-8.027, 0.0, -1.229], [-4.013, 0.0, 1.229], [0.0, 6.951, 1.229], [-2.007, 3.476, 1.229], [-10.033, 3.476, 1.229], [-12.04, 0.0, 1.229], [-6.02, 3.476, 1.229], [-8.027, 0.0, 1.229], [-2.007, 1.158, 2.048], [-12.04, -2.317, 2.048], [0.0, 4.634, 2.048], [-8.027, 4.634, 2.048], [-10.033, 1.158, 2.048], [-4.013, 4.634, 2.048], [-6.02, 1.158, 2.048], [-2.007, 1.158, 4.506], [-12.04, -2.317, 4.506], [0.0, 4.634, 4.506], [-8.027, 4.634, 4.506], [-10.033, 1.158, 4.506], [-4.013, 4.634, 4.506], [-6.02, 1.158, 4.506], [0.0, 2.317, 5.325], [-10.033, -1.158, 5.325], [-12.04, 2.317, 5.325], [-6.02, -1.158, 5.325], [-8.027, 2.317, 5.325], [-2.007, 5.793, 5.325], [-4.013, 2.317, 5.325], [-2.04, 5.751, 7.743], [-9.999, -1.123, 7.729], [-0.013, 2.287, 7.775], [-12.03, 2.308, 7.79], [-6.054, -1.033, 7.828], [-3.92, 2.35, 7.819], [-0.044, 6.862, 8.514], [-12.027, -0.062, 8.518], [-5.88, 3.611, 8.696], [-3.96, -0.0, 8.716], [-10.2, 3.654, 8.803], [-1.915, 3.509, 8.735], [-8.115, -0.086, 8.905], [-8.074, 2.416, 8.966], [-3.538, 2.554, 10.778], [-12.468, -0.607, 10.849], [-13.872, 2.798, 10.88], [-5.733, 1.166, 11.043], [-5.536, 4.415, 11.032], [-3.598, -0.5, 11.214], [-10.555, -2.571, 11.229], [-10.464, 1.17, 11.277], [-8.536, -0.682, 11.374], [-1.586, 4.378, 11.451], [-1.406, 1.286, 11.468], [-8.178, 2.714, 11.492], [-13.024, -2.406, 12.703], [-13.109, 1.077, 12.733], [-6.129, -0.714, 12.791], [-6.009, 2.804, 13.044], [-3.8, 4.534, 13.262], [-10.808, -0.667, 13.27], [-3.82, 1.09, 13.294], [-10.804, 2.786, 13.306], [-8.554, 4.533, 13.443], [-1.564, 6.291, 13.444], [-8.547, 1.008, 13.528], [-1.544, 2.837, 13.564], [-13.245, -0.682, 15.0], [-13.259, 2.806, 14.998], [-6.267, 4.58, 15.151], [-6.252, 1.024, 15.158], [-11.222, -2.428, 15.66], [-4.188, 2.818, 15.703], [-11.225, 1.061, 15.663], [-4.184, -0.675, 15.689], [-2.007, 1.062, 15.707], [-9.037, 2.787, 15.708], [-1.999, 4.566, 15.713], [-9.05, -0.696, 15.71], [-5.353, 2.801, 18.215], [-12.393, 1.062, 18.171], [-5.344, -0.68, 18.217], [-12.394, -2.416, 18.17], [-3.18, 1.062, 18.266], [-10.203, -0.678, 18.256], [-3.177, 4.539, 18.262], [-10.2, 2.802, 18.258], [-8.165, 1.058, 18.866], [-1.159, 2.799, 18.904], [-8.164, 4.541, 18.871], [-1.159, 6.277, 18.91], [-5.817, 1.063, 20.342], [-12.838, -0.671, 20.317], [-5.82, 4.541, 20.352], [-12.84, 2.804, 20.317], [-3.59, -0.678, 20.757], [-10.603, -2.412, 20.694], [-3.588, 2.797, 20.752], [-10.601, 1.065, 20.696], [-1.371, 1.057, 21.147], [-8.365, -0.677, 21.104], [-1.366, 4.532, 21.143], [-8.364, 2.8, 21.096], [-13.036, -2.41, 22.538], [-6.026, -0.674, 22.584], [-13.036, 1.066, 22.544], [-6.024, 2.791, 22.577], [-4.007, 1.055, 23.252], [-10.999, -0.672, 23.133], [-4.012, 4.532, 23.238], [-10.998, 2.805, 23.132], [-1.817, 6.269, 23.294], [-8.818, 4.54, 23.239], [-1.821, 2.797, 23.293], [-8.82, 1.068, 23.238]]}}], "notes_on_the_results": {"notes": ["the search could add or remove atoms at the chemical potentials given, as if from a reservoir, and the interface energy includes what that gained; had the two crystals been their only source, with pure elements left over, the same cells would give 1.16 J/m², or less if those elements reacted in turn"]}, "run_times": ["structure search with the learned potential PET-MAD, 2 runs (114 to 193 atoms): 561 to 750 s each on 16 vCPUs (AMD EPYC, Intel Xeon).", "r²SCAN relaxation in our DFT code (114 atoms): 176 s on 16 vCPUs (AMD EPYC).", "r²SCAN single point in our DFT code (114 atoms): 851 s on 16 vCPUs (AMD EPYC).", "r²SCAN relaxation in our DFT code (193 atoms): 509 s on 60 vCPUs (Intel Xeon).", "r²SCAN single point in our DFT code (193 atoms): 195 s on 60 vCPUs (Intel Xeon)."]}